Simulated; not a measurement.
{"property": "binding energies and charge levels of a defect pair", "host": "α-Al₂O₃", "formula": "Al2O3", "space_group": "R-3c", "defect": "Ca on a site of Al next to a vacancy of Al", "symbol": "Ca_Al–v_Al", "method": "The defects' values and the gaps are calculated by DFT, and not measured. The main ones are the hybrid HSE06's, with PBE0's and r²SCAN's beside them where those were obtained. The program is the DFT code (and for some runs version 0.2.0), a plane-wave PAW code, at 420 eV, with one mean-value k-point in each supercell. In every functional the cell is held at r²SCAN's lattice, and the host's sites and the distances between them are r²SCAN's. At each charge r²SCAN relaxed many starts in the small cell (sites, bonds made or broken, spins and random moves), and the best of those in the main cell. HSE06 then relaxed the best few at the charges that might be stable, with further starts where a carrier might settle on one atom. PBE0, whose gap is wider, relaxed HSE06's lowest states again. Charged cells have Kumagai and Oba's correction (Phys. Rev. B 89, 195205), by our own code, with the static permittivity. Band edges are the perfect crystal's in the same functional, a hybrid's from a coarse mesh plus r²SCAN's change to a fine one, and they aren't shifted to the measured gap. As a check of the size, r²SCAN's lowest structures were relaxed again in the large cell. There is no spin–orbit coupling, dispersion term or vibrational energy. Each run's spin is collinear and fixed. Open shells with no net spin were tried only on dangling bonds in a covalent crystal, or where some moments had turned over by themselves. Holes on separate anions were mostly tried only with parallel spins, so their net spin is undecided.", "known_error": "Against 60 measured levels of pairs, most of them in Si and none a deep one in an oxide, this method's HSE06 missed by 0.09 eV on average and by at most 0.42, so close levels or spins may be in the wrong order, and 14 of the 60 came out metastable or at or beyond a band's edge. Against 18 measured binding energies HSE06 missed by 0.21 eV on average and by at most 0.74, nearly always binding too strongly. Other functionals' values weren't checked against measurements. Levels in wide-gap oxides and nitrides are probably less sure, since they move with the share of exact exchange. The large cell moved about 95% of r²SCAN's levels and bindings by 0.09 eV or less, though it tends to move a layered host's further. Searching 61 defects again, with three times the random moves, found a lower state in HSE06 for 5 of them, by 0.2 to 0.5 eV, and at 7 of 183 stable charges.", "definitions": "The two parts are nearest neighbours of their kinds of site, and an interstitial lies beside its partner or on an atom beside it. A binding energy is the separate parts' energy less the pair's, so it's positive where they attract. At a fixed charge the parts share it in the cheapest way that their counted states allow, which may leave a hole (h⁺) or an electron (e⁻) to the crystal. At a given Fermi level each has its own stable charge, and electrons come and go at that level. A neutral defect is the lowest of its neutral state and its charged ones with their carriers given to the crystal, at the band's edge or self-trapped. Each charge has the lowest sites, shape and spin that were found for it, so a level may join states on unlike sites. Levels are thermodynamic. Stable charges, structures and unlabelled values are HSE06's. A level at or just beyond an edge is of a localised state, and may lie inside the real gap, above all where HSE06's is too narrow. Another functional's values are for the same charges, from its own valence band, and may lie outside its own gap. They're left out where no such state was obtained in it, or its lowest isn't counted. A state isn't counted if a carrier has over 30% of its weight spread on the far half of the atoms, so shallow, hydrogen-like levels are missing, and such a donor or acceptor shows as charged across the gap. Nor is one in which the host breaks down at an extreme charge, by joining its anions with more holes than the parts bring or by further atoms leaving their sites, though most that have a milder charge's shape do count, as do most pairs with v_O at +2. Such states weren't searched in full. A state's energy is its cell's less the perfect cell's, with its electrons exchanged at the valence band's top and no reservoir for its atoms. Its nearest atoms are in Å from its middle. An atom's moment is the spin in its share of the cell, which can be a neighbour's dangling bond's. A small v is a vacancy.", "notes_with_values_in_HSE06_unless_they_name_another_method": ["Some of these results are doubtful; see the notes after them."], "band_gap_eV": {"HSE06": 8.11, "PBE0": 8.86, "r2SCAN": 7.14}, "binding_energies": {"at_fixed_charge": [{"reaction": "Ca_Al(+1) + v_Al(+2) → Ca_Al–v_Al(+3)", "binding_eV": {"HSE06": 0.89, "PBE0": 0.89}}, {"reaction": "Ca_Al(0) + v_Al(+2) → Ca_Al–v_Al(+2)", "binding_eV": {"HSE06": 1.42, "PBE0": 1.42}}, {"reaction": "Ca_Al(0) + v_Al(+1) → Ca_Al–v_Al(+1)", "binding_eV": {"HSE06": 1.78, "r2SCAN": 1.44}}, {"reaction": "Ca_Al(-1) + v_Al(+1) → Ca_Al–v_Al(0)", "binding_eV": {"HSE06": 1.53, "PBE0": 1.53, "r2SCAN": 1.31, "r2SCAN_in_the_large_cell": 1.31}}, {"reaction": "Ca_Al(-1) + v_Al(0) → Ca_Al–v_Al(-1)", "binding_eV": {"HSE06": 1.0, "PBE0": 1.0, "r2SCAN": 0.62, "r2SCAN_in_the_large_cell": 0.61}}, {"reaction": "Ca_Al(-1) + v_Al(-1) → Ca_Al–v_Al(-2)", "binding_eV": {"HSE06": 0.85, "PBE0": 0.85, "r2SCAN": 0.32, "r2SCAN_in_the_large_cell": 0.24}}, {"reaction": "Ca_Al(-1) + v_Al(-2) → Ca_Al–v_Al(-3)", "binding_eV": {"HSE06": 0.07, "PBE0": 0.06, "r2SCAN": -0.02, "r2SCAN_in_the_large_cell": -0.07}}, {"reaction": "Ca_Al(-1) + v_Al(-3) → Ca_Al–v_Al(-4)", "binding_eV": {"HSE06": -0.78, "PBE0": -0.79, "r2SCAN": -0.82, "r2SCAN_in_the_large_cell": -0.87}}], "by_fermi_level_in_HSE06": [{"fermi_level": "the valence band's top", "reaction": "Ca_Al(+2) + v_Al(+3) + 2 e⁻ → Ca_Al–v_Al(+3)", "binding_eV": {"HSE06": 0.62}}, {"fermi_level": "mid-gap", "reaction": "Ca_Al(-1) + v_Al(-3) → Ca_Al–v_Al(-4)", "binding_eV": {"HSE06": -0.78}}, {"fermi_level": "the conduction band's bottom", "reaction": "Ca_Al(-1) + v_Al(-3) → Ca_Al–v_Al(-4)", "binding_eV": {"HSE06": -0.78}}], "between_neutral_defects_in_HSE06": {"binding_eV": {"HSE06": 1.64}, "with_their_carriers_in_the_crystal": []}}, "stable_charges_in_HSE06": [3, 2, 1, 0, -1, -2, -3, -4], "charge_transition_levels": [{"transition": "(+3/+2)", "above_valence_band_eV": {"HSE06": 0.1, "PBE0": 0.49, "r2SCAN": -0.46, "r2SCAN_in_the_large_cell": -0.39}, "below_conduction_band_in_HSE06_eV": 8.0}, {"transition": "(+2/+1)", "above_valence_band_eV": {"HSE06": 0.36, "r2SCAN": -0.56}, "below_conduction_band_in_HSE06_eV": 7.75}, {"transition": "(+1/0)", "above_valence_band_eV": {"HSE06": 1.24, "r2SCAN": 0.57}, "below_conduction_band_in_HSE06_eV": 6.87}, {"transition": "(0/-1)", "above_valence_band_eV": {"HSE06": 1.63, "PBE0": 2.02, "r2SCAN": 0.99, "r2SCAN_in_the_large_cell": 1.0}, "below_conduction_band_in_HSE06_eV": 6.47}, {"transition": "(-1/-2)", "above_valence_band_eV": {"HSE06": 1.66, "PBE0": 2.05, "r2SCAN": 1.09, "r2SCAN_in_the_large_cell": 1.17}, "below_conduction_band_in_HSE06_eV": 6.44}, {"transition": "(-2/-3)", "above_valence_band_eV": {"HSE06": 2.43, "PBE0": 2.82, "r2SCAN": 1.36, "r2SCAN_in_the_large_cell": 1.26}, "below_conduction_band_in_HSE06_eV": 5.67}, {"transition": "(-3/-4)", "above_valence_band_eV": {"HSE06": 2.74, "PBE0": 3.12, "r2SCAN": 2.1, "r2SCAN_in_the_large_cell": 2.06}, "below_conduction_band_in_HSE06_eV": 5.36}], "parts_alone": {"Ca_Al": {"stable_charges_in_HSE06": [2, 1, 0, -1], "charge_transition_levels": [{"transition": "(+2/+1)", "above_valence_band_eV": {"HSE06": 0.24, "PBE0": 0.63, "r2SCAN": -0.27, "r2SCAN_in_the_large_cell": -0.23}, "below_conduction_band_in_HSE06_eV": 7.86}, {"transition": "(+1/0)", "above_valence_band_eV": {"HSE06": 0.64, "PBE0": 1.02, "r2SCAN": 0.08, "r2SCAN_in_the_large_cell": 0.08}, "below_conduction_band_in_HSE06_eV": 7.47}, {"transition": "(0/-1)", "above_valence_band_eV": {"HSE06": 0.99, "PBE0": 1.37, "r2SCAN": 0.43, "r2SCAN_in_the_large_cell": 0.43}, "below_conduction_band_in_HSE06_eV": 7.12}]}, "v_Al": {"stable_charges_in_HSE06": [3, 2, 1, 0, -1, -2, -3], "charge_transition_levels": [{"transition": "(+3/+2)", "above_valence_band_eV": {"HSE06": 0.02, "PBE0": 0.39}, "below_conduction_band_in_HSE06_eV": 8.09}, {"transition": "(+2/+1)", "above_valence_band_eV": {"HSE06": 0.72, "PBE0": 1.1}, "below_conduction_band_in_HSE06_eV": 7.39}, {"transition": "(+1/0)", "above_valence_band_eV": {"HSE06": 1.1, "PBE0": 1.48, "r2SCAN": 0.3, "r2SCAN_in_the_large_cell": 0.31}, "below_conduction_band_in_HSE06_eV": 7.01}, {"transition": "(0/-1)", "above_valence_band_eV": {"HSE06": 1.52, "PBE0": 1.9, "r2SCAN": 0.79, "r2SCAN_in_the_large_cell": 0.79}, "below_conduction_band_in_HSE06_eV": 6.59}, {"transition": "(-1/-2)", "above_valence_band_eV": {"HSE06": 1.65, "PBE0": 2.03, "r2SCAN": 1.02, "r2SCAN_in_the_large_cell": 0.95}, "below_conduction_band_in_HSE06_eV": 6.46}, {"transition": "(-2/-3)", "above_valence_band_eV": {"HSE06": 1.89, "PBE0": 2.27, "r2SCAN": 1.31, "r2SCAN_in_the_large_cell": 1.26}, "below_conduction_band_in_HSE06_eV": 6.21}]}}, "states": [{"method": "HSE06", "charge": 4, "stable_for_fermi_levels_eV": null, "net_spin_μB": 6, "structure": "One Ca lies 0.36 Å from a 6-fold site of Al, with 6 O at 2.17 to 2.33 Å. A 6-fold site of Al is empty, 2.79 Å from the Ca. Of the host's other atoms, these have drawn together: O–O from 2.73 to 1.29 Å. Of the host's other atoms, these have drawn apart: O–Al from 1.97 to 2.73 Å and O–Al from 1.97 to 2.58 Å. Its largest moments, in μB, are 0.84 on O, 0.78 on O, 0.73 on O, 0.48 on O, 0.47 on O and 0.46 on O.", "energy_eV": {"HSE06": -726.09}, "of_which_Kumagai_Oba_correction_eV": 2.169}, {"method": "HSE06", "charge": 3, "stable_for_fermi_levels_eV": [0.0, 0.1], "net_spin_μB": 5, "structure": "One Ca lies 0.37 Å from a 6-fold site of Al, with 6 O at 2.10 to 2.36 Å. A 6-fold site of Al is empty, 2.73 Å from the Ca. Of the host's other atoms, these have drawn together: O–O from 2.73 to 1.29 Å. Of the host's other atoms, these have drawn apart: O–Al from 1.97 to 2.70 Å and O–Al from 1.97 to 2.60 Å. Its largest moments, in μB, are 0.83 on O, 0.78 on O, 0.73 on O, 0.48 on O, 0.47 on O and 0.44 on O.", "energy_eV": {"HSE06": -726.32}, "of_which_Kumagai_Oba_correction_eV": 1.229, "nearest_atoms": ["Ca 0.02 -1.30 0.41", "O -1.21 0.47 0.30", "O -1.63 1.14 -0.72", "O 1.39 1.24 1.02", "O 1.01 2.84 -1.26", "O 0.85 -0.29 -1.39", "O -1.07 -3.02 0.94", "O 2.08 -1.64 0.97", "O -0.87 2.74 1.18", "O -1.52 -1.51 -1.35", "O 0.79 -2.70 -1.32", "O 3.87 -2.80 0.82", "O -1.48 4.03 3.03"], "next_state_found": {"method": "HSE06", "higher_by_eV": {"HSE06": 0.0}, "net_spin_μB": 3, "structure": "One Ca lies 0.37 Å from a 6-fold site of Al, with 6 O at 2.10 to 2.36 Å. A 6-fold site of Al is empty, 2.74 Å from the Ca. Of the host's other atoms, these have drawn together: O–O from 2.73 to 1.29 Å. Of the host's other atoms, these have drawn apart: O–Al from 1.97 to 2.70 Å and O–Al from 1.97 to 2.60 Å. Its largest moments, in μB, are 0.83 on O, 0.78 on O, 0.73 on O, 0.47 on O, -0.47 on O and 0.44 on O. With opposed moments it may be a broken-symmetry stand-in, in which case the true spin state and the gaps to other spins may differ."}}, {"method": "HSE06", "charge": 2, "stable_for_fermi_levels_eV": [0.1, 0.36], "net_spin_μB": 2, "structure": "One Ca lies 0.37 Å from a 6-fold site of Al, with 6 O at 2.07 to 2.38 Å. A 6-fold site of Al is empty, 2.72 Å from the Ca. Of the host's other atoms, these have drawn together: O–O from 2.73 to 1.29 Å. Of the host's other atoms, these have drawn apart: O–Al from 1.97 to 2.66 Å and O–Al from 1.97 to 2.62 Å. Its largest moments, in μB, are 0.84 on O, 0.78 on O, 0.70 on O, -0.47 on O, -0.42 on O and 0.25 on O. With opposed moments it may be a broken-symmetry stand-in, in which case the true spin state and the gaps to other spins may differ.", "energy_eV": {"HSE06": -726.218}, "of_which_Kumagai_Oba_correction_eV": 0.53, "nearest_atoms": ["Ca -0.02 -1.30 0.41", "O -1.19 0.50 0.29", "O -1.61 1.16 -0.73", "O 1.41 1.27 1.04", "O 1.05 2.83 -1.25", "O 0.86 -0.27 -1.40", "O 1.96 -1.57 0.96", "O -1.05 -3.04 0.95", "O -1.50 -1.52 -1.36", "O -0.84 2.76 1.20", "O 0.82 -2.71 -1.32", "O -1.45 4.02 3.04"], "next_state_found": {"method": "HSE06", "higher_by_eV": {"HSE06": 0.02}, "net_spin_μB": 4, "structure": "One Ca lies 0.37 Å from a 6-fold site of Al, with 6 O at 2.07 to 2.38 Å. A 6-fold site of Al is empty, 2.72 Å from the Ca. Of the host's other atoms, these have drawn together: O–O from 2.73 to 1.29 Å. Of the host's other atoms, these have drawn apart: O–Al from 1.97 to 2.65 Å and O–Al from 1.97 to 2.63 Å. Its largest moments, in μB, are 0.84 on O, 0.78 on O, 0.71 on O, 0.49 on O, 0.42 on O and 0.24 on O."}}, {"method": "HSE06", "charge": 1, "stable_for_fermi_levels_eV": [0.36, 1.24], "net_spin_μB": 3, "structure": "One O lies 0.91 Å from a 6-fold site of Al, with 1 O at 1.40 Å and 1 Ca at 2.28 Å. One Ca lies 0.39 Å from a 6-fold site of Al, with 7 O at 2.10 to 2.85 Å. A 4-fold site of O is empty, 1.33 Å from the O and 1.52 Å from the Ca. Those two atoms are 2.28 Å apart. Its largest moments, in μB, are 0.77 on O, 0.76 on O, 0.50 on O and 0.46 on O.", "energy_eV": {"HSE06": -725.86}, "of_which_Kumagai_Oba_correction_eV": 0.126, "nearest_atoms": ["O -0.74 0.18 0.85", "Ca 0.68 -0.73 -0.69", "O -0.78 -0.76 1.88", "O 2.67 -1.08 -0.11", "Al 0.80 1.87 1.29", "O -0.77 1.79 2.20", "O -0.29 -2.52 -0.13", "Al 0.86 1.96 -1.66", "O -0.77 -0.96 -2.39", "O 1.49 0.45 -2.43", "O 2.10 1.69 -0.18", "O 1.54 -2.22 -2.38", "O 0.04 2.96 -0.14", "O -2.44 -1.28 -0.19", "O -2.64 1.98 -0.16"], "next_state_found": {"method": "HSE06", "higher_by_eV": {"HSE06": 0.29}, "net_spin_μB": 3, "structure": "One Ca lies 0.37 Å from a 6-fold site of Al, with 6 O at 2.09 to 2.40 Å. A 6-fold site of Al is empty, 2.69 Å from the Ca. Of the host's other atoms, these have drawn together: O–O from 2.73 to 1.45 Å. Of the host's other atoms, these have drawn apart: O–Al from 1.97 to 2.75 Å. Its largest moments, in μB, are 0.84 on O, 0.79 on O, 0.70 on O and 0.25 on O."}}, {"method": "HSE06", "charge": 0, "stable_for_fermi_levels_eV": [1.24, 1.63], "net_spin_μB": 2, "structure": "One O lies 0.93 Å from a 6-fold site of Al, with 1 O at 1.40 Å and 1 Ca at 2.28 Å. One Ca lies 0.40 Å from a 6-fold site of Al, with 7 O at 2.10 to 2.85 Å. A 4-fold site of O is empty, 1.36 Å from the O and 1.50 Å from the Ca. Those two atoms are 2.28 Å apart. Its largest moments, in μB, are 0.77 on O, 0.52 on O and 0.42 on O.", "energy_eV": {"HSE06": -724.623}, "of_which_Kumagai_Oba_correction_eV": 0, "nearest_atoms": ["O -0.73 0.15 0.87", "Ca 0.68 -0.71 -0.70", "O -0.76 -0.78 1.90", "Al 0.80 1.88 1.28", "O 2.66 -1.07 -0.12", "O -0.76 1.79 2.20", "O -0.29 -2.50 -0.14", "Al 0.84 1.98 -1.68", "O 1.49 0.47 -2.43", "O -0.77 -0.94 -2.40", "O 2.11 1.70 -0.19", "O 0.05 2.96 -0.15", "O 1.54 -2.20 -2.39", "O -2.44 -1.28 -0.20"], "next_state_found": {"method": "HSE06", "higher_by_eV": {"HSE06": 0.11}, "net_spin_μB": 2, "structure": "One Ca lies 0.36 Å from a 6-fold site of Al, with 6 O at 2.08 to 2.39 Å. A 6-fold site of Al is empty, 2.71 Å from the Ca. Of the host's other atoms, these have drawn together: O–O from 2.73 to 1.44 Å. Of the host's other atoms, these have drawn apart: O–Al from 1.97 to 2.72 Å. Its largest moments, in μB, are 0.84 on O and 0.78 on O."}}, {"method": "HSE06", "charge": -1, "stable_for_fermi_levels_eV": [1.63, 1.66], "net_spin_μB": 1, "structure": "One O lies 0.98 Å from a 6-fold site of Al, with 1 O at 1.40 Å, 1 Al at 2.19 Å and 1 Ca at 2.28 Å. One Ca lies 0.41 Å from a 6-fold site of Al, with 7 O at 2.10 to 2.89 Å. A 4-fold site of O is empty, 1.31 Å from the O and 1.49 Å from the Ca. Those two atoms are 2.28 Å apart. Its largest moments, in μB, are 0.50 on O and 0.37 on O.", "energy_eV": {"HSE06": -722.989}, "of_which_Kumagai_Oba_correction_eV": 0.188, "nearest_atoms": ["O -0.67 0.23 0.89", "Ca 0.62 -0.75 -0.71", "O -0.72 -0.76 1.87", "O -0.76 1.78 2.23", "Al 0.78 1.83 1.28", "O -0.27 -2.57 -0.17", "O 2.63 -1.10 -0.12", "Al 0.84 1.94 -1.67", "O -0.77 -1.00 -2.45", "O 1.49 0.43 -2.44", "O 2.10 1.67 -0.19", "O 0.04 2.92 -0.15", "O 1.53 -2.24 -2.41", "O -2.36 -1.28 -0.26"], "next_state_found": {"method": "HSE06", "higher_by_eV": {"HSE06": 0.04}, "net_spin_μB": 1, "structure": "One Al lies between the sites, with 6 O at 1.83 to 1.99 Å. One O lies between the sites, with 1 O at 1.39 Å, 1 Al at 1.86 Å and 1 Ca at 2.38 Å. One Ca lies 0.64 Å from a 6-fold site of Al, with 7 O at 2.15 to 2.76 Å. A 6-fold site of Al is empty, 2.03 Å from the Al, 1.66 Å from the O and 2.30 Å from the Ca. A 4-fold site of O is empty, 3.66 Å from the Al, 1.37 Å from the O and 1.25 Å from the Ca. A 6-fold site of Al is empty, 1.82 Å from the Al, 5.48 Å from the O and 5.09 Å from the Ca. Of the host's other atoms, these have drawn apart: O–Al from 1.97 to 2.78 Å and Al–O from 1.97 to 2.60 Å. Its largest moments, in μB, are 0.59 on O and 0.30 on O."}}, {"method": "HSE06", "charge": -2, "stable_for_fermi_levels_eV": [1.66, 2.43], "net_spin_μB": 0, "structure": "One Al lies between the sites, with 6 O at 1.83 to 1.98 Å. One Ca lies 0.44 Å from a 6-fold site of Al, with 7 O at 2.12 to 2.90 Å. A 6-fold site of Al is empty, 2.02 Å from the Al and 2.46 Å from the Ca. A 6-fold site of Al is empty, 1.83 Å from the Al and 5.12 Å from the Ca. The two empty sites are 3.85 Å apart. Those two atoms are 3.60 Å apart. Of the host's other atoms, these have drawn together: O–O from 2.53 to 1.45 Å.", "energy_eV": {"HSE06": -721.328}, "of_which_Kumagai_Oba_correction_eV": 0.759, "nearest_atoms": ["Al -0.52 -0.28 -0.72", "Ca 1.55 0.86 1.99", "O 0.43 -0.85 2.67", "O 0.32 1.06 0.20", "O -1.45 -1.67 -1.62", "O 1.14 -0.42 -1.65", "O -2.15 -0.18 0.33", "O -0.83 -1.57 2.67", "O -1.29 1.21 -1.66", "O 0.23 -1.82 0.28", "O 0.25 -1.63 -4.00", "O 1.04 2.80 2.68", "O -2.07 -0.28 -4.00", "O 0.26 1.05 -4.00", "O -1.22 1.04 2.80", "O 3.66 0.95 2.65", "O 2.66 -0.24 0.38", "Al -0.52 -0.29 -4.98", "O 2.59 2.41 0.38", "Al -2.69 1.03 1.77"], "next_state_found": {"method": "HSE06", "higher_by_eV": {"HSE06": 0.4}, "net_spin_μB": 0, "structure": "One O lies between the sites, with 1 O at 1.45 Å, 2 Al at 1.83 to 1.88 Å and 1 Ca at 2.30 Å. One Ca lies 0.83 Å from a 6-fold site of Al, with 9 O at 2.08 to 2.86 Å. A 6-fold site of Al is empty, 2.15 Å from the O and 2.45 Å from the Ca. A 4-fold site of O is empty, 1.13 Å from the O and 1.18 Å from the Ca. The two empty sites are 1.86 Å apart. Those two atoms are 2.30 Å apart."}}, {"method": "HSE06", "charge": -3, "stable_for_fermi_levels_eV": [2.43, 2.74], "net_spin_μB": 1, "structure": "One Al lies between the sites, with 6 O at 1.83 to 1.97 Å. One Ca lies 0.31 Å from a 6-fold site of Al, with 6 O at 2.07 to 2.35 Å. A 6-fold site of Al is empty, 2.01 Å from the Al and 2.56 Å from the Ca. A 6-fold site of Al is empty, 1.84 Å from the Al and 5.12 Å from the Ca. The two empty sites are 3.85 Å apart. Those two atoms are 3.62 Å apart. Its largest moments, in μB, are 0.67 on O and 0.23 on O.", "energy_eV": {"HSE06": -718.894}, "of_which_Kumagai_Oba_correction_eV": 1.575, "nearest_atoms": ["Al -0.54 -0.31 -0.70", "Ca 1.61 0.94 1.94", "O 0.31 1.04 0.20", "O -1.46 -1.69 -1.60", "O 1.12 -0.45 -1.63", "O -1.31 1.19 -1.66", "O -2.18 -0.20 0.33", "O 0.20 -1.81 0.33", "O 0.72 -0.74 2.76", "O -1.24 1.02 2.76", "O 1.01 2.80 2.69", "O 0.24 -1.66 -3.98", "O -2.08 -0.31 -3.98", "O 0.25 1.02 -3.99", "O -1.27 -1.67 2.77", "O 3.67 0.92 2.67", "O 2.67 -0.26 0.37", "O 2.58 2.40 0.37", "Al -0.54 -0.32 -4.98", "Al -2.72 1.00 1.77"], "next_state_found": {"method": "HSE06", "higher_by_eV": {"HSE06": 0.62}, "net_spin_μB": 1, "structure": "One Ca lies 0.47 Å from a 6-fold site of Al, with 6 O at 2.06 to 2.48 Å. A 6-fold site of Al is empty, 2.81 Å from the Ca. Its largest moments, in μB, are 0.66 on O and 0.28 on O."}}, {"method": "HSE06", "charge": -4, "stable_for_fermi_levels_eV": [2.74, 8.11], "net_spin_μB": 0, "structure": "One Al lies between the sites, with 6 O at 1.82 to 1.96 Å. One Ca lies 0.31 Å from a 6-fold site of Al, with 6 O at 2.00 to 2.37 Å. A 6-fold site of Al is empty, 2.01 Å from the Al and 2.56 Å from the Ca. A 6-fold site of Al is empty, 1.84 Å from the Al and 5.12 Å from the Ca. The two empty sites are 3.85 Å apart. Those two atoms are 3.62 Å apart.", "energy_eV": {"HSE06": -716.152}, "of_which_Kumagai_Oba_correction_eV": 2.734, "nearest_atoms": ["Al -0.54 -0.31 -0.70", "Ca 1.61 0.94 1.94", "O 0.31 1.05 0.18", "O -1.46 -1.69 -1.60", "O 1.13 -0.45 -1.63", "O -1.32 1.19 -1.66", "O -2.18 -0.20 0.33", "O 0.19 -1.81 0.33", "O 0.83 -0.70 2.78", "O -1.25 1.03 2.74", "O 1.01 2.82 2.69", "O 0.24 -1.66 -3.98", "O -2.08 -0.31 -3.98", "O 0.25 1.02 -4.00", "O -1.41 -1.68 2.76", "O 3.68 0.91 2.68", "O 2.68 -0.25 0.36", "O 2.58 2.41 0.36", "Al -0.53 -0.32 -4.99", "Al -0.58 -0.39 3.79", "Al -0.53 -2.85 1.80"]}], "search": {"charges_tried": [-6, -5, -4, -3, -2, -1, 0, 1, 2, 3, 4], "r2SCAN_relaxations_in_the_small_cell": 757, "r2SCAN_relaxations_in_the_main_cell": 99, "HSE06_relaxations": 72}, "host_crystal": {"lattice": "relaxed in r²SCAN", "primitive_cell_Å": ["-4.7587 0.0000 0.0000", "2.3794 -4.1212 0.0000", "-2.3794 1.3737 4.3315"], "atoms_Å": ["Al -4.7587 0.0000 1.9243", "Al 0.0000 -2.7474 2.4072", "Al -2.3794 -1.3737 0.2415", "Al -2.3794 -1.3737 4.0901", "O -3.3008 0.0000 3.2487", "O -1.4579 -2.7474 1.0829", "O -3.1083 -2.8586 3.2487", "O -1.6504 0.1112 1.0829", "O -0.7289 -1.2626 3.2487", "O -4.0298 -1.4849 1.0829"], "static_permittivity_in_r2SCAN_xx_yy_zz": [9.3, 9.3, 11.3], "supercells": {"small": {"atoms": 80, "nearest_image_Å": 9.5}, "main": {"atoms": 190, "nearest_image_Å": 12.7, "matrix": [[-2, -3, -1], [0, 2, -1], [3, 0, -1]], "k_point": [0.23, -0.23, -0.25]}, "large": {"atoms": 380, "nearest_image_Å": 16.1}}}, "notes_on_the_results": {"notes_with_values_in_HSE06_unless_they_name_another_method": ["Ca_Al–v_Al(+3) is metastable: in r²SCAN the same atoms are 0.92 eV lower as another defect, which isn't counted and wasn't itself searched. There: One O lies 0.55 Å from a 6-fold site of Al, with 2 O at 1.36 to 1.40 Å and 1 Ca at 2.61 Å. One Ca lies 0.57 Å from a 6-fold site of Al, with 9 O at 2.10 to 2.90 Å. A 4-fold site of O is empty, 2.19 Å from the O and 1.35 Å from the Ca. Those two atoms are 2.61 Å apart. Its largest moments, in μB, are 0.61 on O, 0.56 on O, 0.23 on O, -0.22 on O, -0.21 on O and -0.17 on O.", "Ca_Al–v_Al(+3) has another spin within 0.1 eV, so its spin is undecided.", "Ca_Al–v_Al(+3) has more bonds between the host's anions than at -4, so its further holes may be held by the rearranged host as much as by the defect.", "Ca_Al–v_Al(+2) is metastable: in r²SCAN the same atoms are 0.67 eV lower as another defect, which isn't counted and wasn't itself searched. There: One O lies 0.80 Å from a 6-fold site of Al, with 2 O at 1.41 to 1.49 Å and 1 Ca at 2.68 Å. One Al lies between the sites, with 6 O at 1.76 to 2.09 Å. One Ca lies 0.80 Å from a 6-fold site of Al, with 9 O at 2.14 to 2.90 Å. A 6-fold site of Al is empty, 2.41 Å from the O, 1.56 Å from the Al and 2.34 Å from the Ca. A 4-fold site of O is empty, 1.70 Å from the O, 3.24 Å from the Al and 1.11 Å from the Ca. The two empty sites are 1.97 Å apart. Its largest moments, in μB, are 0.81 on O and 0.63 on O.", "Ca_Al–v_Al(+2) has another spin within 0.1 eV, so its spin is undecided.", "Ca_Al–v_Al(+2) has more bonds between the host's anions than at -4, so its further holes may be held by the rearranged host as much as by the defect.", "Ca_Al–v_Al(+1) is metastable: in r²SCAN the same atoms are 0.24 eV lower as another defect, which isn't counted and wasn't itself searched. There: One O lies 0.74 Å from a 6-fold site of Al, with 2 O at 1.47 Å and 1 Ca at 2.86 Å. One Ca lies 0.64 Å from a 6-fold site of Al, with 8 O at 2.13 to 2.86 Å. A 4-fold site of O is empty, 2.55 Å from the O and 1.25 Å from the Ca. Those two atoms are 2.86 Å apart. Its largest moments, in μB, are 0.68 on O.", "Ca_Al–v_Al(+1) wasn't searched in full, and its shape wasn't carried to further charges.", "Ca_Al–v_Al(0) is metastable: in r²SCAN the same atoms are 1.22 eV lower as another defect, which isn't counted and wasn't itself searched. There: One O lies 0.88 Å from a 6-fold site of Al, with 2 O at 1.46 Å and 1 Ca at 2.48 Å. One Ca lies 0.70 Å from a 6-fold site of Al, with 9 O at 2.09 to 2.82 Å. A 4-fold site of O is empty, 1.76 Å from the O and 1.26 Å from the Ca. Those two atoms are 2.48 Å apart.", "Ca_Al–v_Al(-1) is metastable: in r²SCAN the same atoms are 0.80 eV lower as another defect, which isn't counted and wasn't itself searched. There: One O lies 0.76 Å from a 6-fold site of Al, with 1 O at 1.38 Å and 1 Ca at 2.43 Å. One Ca lies 0.79 Å from a 6-fold site of Al, with 10 O at 2.08 to 2.88 Å. A 4-fold site of O is empty, 1.61 Å from the O and 1.20 Å from the Ca. Those two atoms are 2.43 Å apart. Its largest moments, in μB, are 0.57 on O and 0.24 on O.", "Ca_Al–v_Al(-4) has a charge correction of 2.7 eV, so its energy is less sure.", "Ca_Al–v_Al(-4) fits a point charge poorly, so its correction may be off by 0.2 eV, by a rough estimate.", "In r²SCAN, at some Fermi levels, the atoms of Ca_Al–v_Al are lower as another defect of charge 0, which isn't counted. There: One O lies 0.88 Å from a 6-fold site of Al, with 2 O at 1.46 Å and 1 Ca at 2.48 Å. One Ca lies 0.70 Å from a 6-fold site of Al, with 9 O at 2.09 to 2.82 Å. A 4-fold site of O is empty, 1.76 Å from the O and 1.26 Å from the Ca. Those two atoms are 2.48 Å apart.", "Ca_Al(+2) has another spin within 0.1 eV, so its spin is undecided.", "v_Al(+3) is metastable: in r²SCAN the same atoms are 0.75 eV lower as another defect, which isn't counted and wasn't itself searched. There: One O lies 0.86 Å from a 6-fold site of Al, with 2 O at 1.38 to 1.45 Å. A 4-fold site of O is empty, 1.73 Å from the O. Its largest moments, in μB, are 0.49 on O, 0.44 on O, 0.20 on O and 0.14 on O.", "v_Al(+3) has another spin within 0.1 eV, so its spin is undecided.", "v_Al(+3) has more bonds between the host's anions than at -3, so its further holes may be held by the rearranged host as much as by the defect.", "v_Al(+2) is metastable: in r²SCAN the same atoms are 0.35 eV lower as another defect, which isn't counted and wasn't itself searched. There: One O lies 0.87 Å from a 6-fold site of Al, with 2 O at 1.38 to 1.45 Å. A 4-fold site of O is empty, 1.74 Å from the O. Its largest moments, in μB, are 0.41 on O, 0.17 on O and 0.13 on O.", "v_Al(+2) has more bonds between the host's anions than at -3, so its further holes may be held by the rearranged host as much as by the defect.", "v_Al(+1) has more bonds between the host's anions than at -3, so its further holes may be held by the rearranged host as much as by the defect.", "v_Al(0) has another spin within 0.1 eV, so its spin is undecided.", "In r²SCAN, at some Fermi levels, the atoms of v_Al are lower as another defect of charge +2, which isn't counted. There: One O lies 0.87 Å from a 6-fold site of Al, with 2 O at 1.38 to 1.45 Å. A 4-fold site of O is empty, 1.74 Å from the O. Its largest moments, in μB, are 0.41 on O, 0.17 on O and 0.13 on O."]}, "run_times": ["search of many r²SCAN relaxations, four at a time, in the small cell, 15 runs (79 to 80 atoms): 514 to 1,617 s each on 16 vCPUs (AMD EPYC).", "r²SCAN relaxation, in the main cell, 100 runs: 32 to 297 s each on 8 vCPUs (AMD EPYC, Intel Xeon).", "HSE06 band edges, in the primitive cell (10 atoms): 9 s on 32 vCPUs (AMD EPYC).", "r²SCAN band edges, in the primitive cell, 2 runs (10 atoms): 8 to 29 s each on 32 vCPUs (AMD EPYC).", "HSE06 relaxation, in the main cell, 73 runs: 5 to 129 s each on one H100.", "r²SCAN relaxation, in the large cell: 32 s on 32 vCPUs (AMD EPYC).", "r²SCAN relaxation, in the large cell, 8 runs: 6 to 11 s each on one H100.", "PBE0 relaxation, in the main cell, 9 runs: 5 to 88 s each on one H100.", "PBE0 band edges, in the primitive cell (10 atoms): 10 s on 32 vCPUs (AMD EPYC)."]}